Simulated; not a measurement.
{"series": "recombinative desorption, as the cover of the other sites changes (reaction: H* + H* → H₂(g); crystal: Si; face: (001)-2×1; a guest atom: with one Ge atom in the nearest like top site that isn't bonded to the site; at the two atoms of one dimer (Si–H and Si–H))", "what_changes": "the cover of the other sites", "about": "These values are gathered from the members' own records, and the series may have further members that aren't given here. A pair of members is compared in the methods that have both. The methods disagree on it if two put it in opposite orders, each by more than any stated margin, and it's otherwise too close to tell if one is within that margin. Signs are counted likewise. A percentage is null where the mean size is within the margin. Agreement between methods doesn't show that they're right.", "quantities": [{"quantity": "the barrier from the lowest earlier minimum on the surface to the saddle, in eV", "methods_and_checks": [{"for": ["H"], "about": "Plane-wave PAW DFT on slabs in the DFT code, with no zero-point terms. A learned potential proposed the structures, r²SCAN+rVV10 converged them, and any other method is a single point on those. This sort of step missed our check against measurements. Against 6 measured barriers to the desorption of H₂ from Si, Ge and diamond, and of HCl and HBr from Ge, with zero-point terms added and the lowest of our mechanisms for each, r²SCAN+rVV10 was off by 0.33 eV on average (15% of their mean size), and too high in 4. On the same structures the error was 0.34 eV (15%) in HSE06-D3(BJ), 0.43 eV (19%) in rev-vdW-DF2, 0.49 eV (21%) in RPBE. Of 8 differences over 0.3 eV between those cases, r²SCAN+rVV10 had the right sign in 8, and was off by 0.63 eV (39%) on average. Most of the references rest on desorption peaks with an assumed prefactor, and are uncertain by about 15%. The largest misses, on diamond, are each for one mechanism. RPBE has no dispersion term, so can put a state that dispersion binds, as it does a large adsorbed molecule, far too high. The methods' agreement is therefore also counted without it. A value “on a cluster” is a hybrid's on the slab, corrected to the named method on a cluster that is cut from it, and so isn't independent of that hybrid's."}, {"for": ["none"], "about": "Plane-wave PAW DFT on slabs in the DFT code, with no zero-point terms. A learned potential proposed the structures, r²SCAN+rVV10 converged them, and any other method is a single point on those. This sort of step missed our check against measurements. Against 6 measured barriers to the desorption of H₂ from Si, Ge and diamond, and of HCl and HBr from Ge, with zero-point terms added and the lowest of our mechanisms for each, r²SCAN+rVV10 was off by 0.33 eV on average (15% of their mean size), and too high in 4. On the same structures the error was 0.34 eV (15%) in HSE06-D3(BJ), 0.43 eV (19%) in rev-vdW-DF2, 0.49 eV (21%) in RPBE. Of 8 differences over 0.3 eV between those cases, r²SCAN+rVV10 had the right sign in 8, and was off by 0.63 eV (39%) on average. Most of the references rest on desorption peaks with an assumed prefactor, and are uncertain by about 15%. The largest misses, on diamond, are each for one mechanism. RPBE has no dispersion term, so can put a state that dispersion binds, as it does a large adsorbed molecule, far too high. The methods' agreement is therefore also counted without it."}], "members": [{"member": "H", "r²SCAN+rVV10": 2.68, "CCSD(T) on a cluster": 2.88, "HSE06-D3(BJ)": 2.65, "rev-vdW-DF2": 2.52, "RPBE": 2.53, "ωB97M-V on a cluster": 2.86}, {"member": "none", "r²SCAN+rVV10": 2.46, "HSE06-D3(BJ)": 2.43, "rev-vdW-DF2": 2.31, "RPBE": 2.31}], "agreement": {"margin": 0.03, "all methods but CCSD(T) on a cluster and RPBE and ωB97M-V on a cluster": {"on_each_member's_sign": {"agree": 2, "disagree": 0}, "on_each_pair's_order": {"agree": 1, "disagree": 0}}, "all methods": {"on_each_member's_sign": {"agree": 2, "disagree": 0}, "on_each_pair's_order": {"agree": 1, "disagree": 0}}, "HSE06-D3(BJ) against r²SCAN+rVV10": {"on_each_member's_sign": {"agree": 2, "disagree": 0}, "on_each_pair's_order": {"agree": 1, "disagree": 0}, "mean_difference": -0.03, "mean_absolute_difference_as_percent_of_the_mean_size": 1.2, "mean_absolute_difference_in_changes_between_members_as_percent_of_their_mean_size": 0.0}, "rev-vdW-DF2 against r²SCAN+rVV10": {"on_each_member's_sign": {"agree": 2, "disagree": 0}, "on_each_pair's_order": {"agree": 1, "disagree": 0}, "mean_difference": -0.155, "mean_absolute_difference_as_percent_of_the_mean_size": 6.0, "mean_absolute_difference_in_changes_between_members_as_percent_of_their_mean_size": 4.5}, "RPBE against r²SCAN+rVV10": {"on_each_member's_sign": {"agree": 2, "disagree": 0}, "on_each_pair's_order": {"agree": 1, "disagree": 0}, "mean_difference": -0.15, "mean_absolute_difference_as_percent_of_the_mean_size": 5.8, "mean_absolute_difference_in_changes_between_members_as_percent_of_their_mean_size": 0.0}}}, {"quantity": "the largest rise on the whole way from the reactants to the products, any desorption included, in eV", "methods_and_checks": [{"for": ["H"], "about": "Plane-wave PAW DFT on slabs in the DFT code, with no zero-point terms. A learned potential proposed the structures, r²SCAN+rVV10 converged them, and any other method is a single point on those. This sort of step missed our check against measurements. Against 6 measured barriers to the desorption of H₂ from Si, Ge and diamond, and of HCl and HBr from Ge, with zero-point terms added and the lowest of our mechanisms for each, r²SCAN+rVV10 was off by 0.33 eV on average (15% of their mean size), and too high in 4. On the same structures the error was 0.34 eV (15%) in HSE06-D3(BJ), 0.43 eV (19%) in rev-vdW-DF2, 0.49 eV (21%) in RPBE. Of 8 differences over 0.3 eV between those cases, r²SCAN+rVV10 had the right sign in 8, and was off by 0.63 eV (39%) on average. Most of the references rest on desorption peaks with an assumed prefactor, and are uncertain by about 15%. The largest misses, on diamond, are each for one mechanism. RPBE has no dispersion term, so can put a state that dispersion binds, as it does a large adsorbed molecule, far too high. The methods' agreement is therefore also counted without it. A value “on a cluster” is a hybrid's on the slab, corrected to the named method on a cluster that is cut from it, and so isn't independent of that hybrid's."}, {"for": ["none"], "about": "Plane-wave PAW DFT on slabs in the DFT code, with no zero-point terms. A learned potential proposed the structures, r²SCAN+rVV10 converged them, and any other method is a single point on those. This sort of step missed our check against measurements. Against 6 measured barriers to the desorption of H₂ from Si, Ge and diamond, and of HCl and HBr from Ge, with zero-point terms added and the lowest of our mechanisms for each, r²SCAN+rVV10 was off by 0.33 eV on average (15% of their mean size), and too high in 4. On the same structures the error was 0.34 eV (15%) in HSE06-D3(BJ), 0.43 eV (19%) in rev-vdW-DF2, 0.49 eV (21%) in RPBE. Of 8 differences over 0.3 eV between those cases, r²SCAN+rVV10 had the right sign in 8, and was off by 0.63 eV (39%) on average. Most of the references rest on desorption peaks with an assumed prefactor, and are uncertain by about 15%. The largest misses, on diamond, are each for one mechanism. RPBE has no dispersion term, so can put a state that dispersion binds, as it does a large adsorbed molecule, far too high. The methods' agreement is therefore also counted without it."}], "members": [{"member": "H", "r²SCAN+rVV10": 2.68, "CCSD(T) on a cluster": 2.88, "HSE06-D3(BJ)": 2.65, "rev-vdW-DF2": 2.52, "RPBE": 2.53, "ωB97M-V on a cluster": 2.86}, {"member": "none", "r²SCAN+rVV10": 2.46, "HSE06-D3(BJ)": 2.43, "rev-vdW-DF2": 2.31, "RPBE": 2.31}], "agreement": {"margin": 0.03, "all methods but CCSD(T) on a cluster and RPBE and ωB97M-V on a cluster": {"on_each_member's_sign": {"agree": 2, "disagree": 0}, "on_each_pair's_order": {"agree": 1, "disagree": 0}}, "all methods": {"on_each_member's_sign": {"agree": 2, "disagree": 0}, "on_each_pair's_order": {"agree": 1, "disagree": 0}}, "HSE06-D3(BJ) against r²SCAN+rVV10": {"on_each_member's_sign": {"agree": 2, "disagree": 0}, "on_each_pair's_order": {"agree": 1, "disagree": 0}, "mean_difference": -0.03, "mean_absolute_difference_as_percent_of_the_mean_size": 1.2, "mean_absolute_difference_in_changes_between_members_as_percent_of_their_mean_size": 0.0}, "rev-vdW-DF2 against r²SCAN+rVV10": {"on_each_member's_sign": {"agree": 2, "disagree": 0}, "on_each_pair's_order": {"agree": 1, "disagree": 0}, "mean_difference": -0.155, "mean_absolute_difference_as_percent_of_the_mean_size": 6.0, "mean_absolute_difference_in_changes_between_members_as_percent_of_their_mean_size": 4.5}, "RPBE against r²SCAN+rVV10": {"on_each_member's_sign": {"agree": 2, "disagree": 0}, "on_each_pair's_order": {"agree": 1, "disagree": 0}, "mean_difference": -0.15, "mean_absolute_difference_as_percent_of_the_mean_size": 5.8, "mean_absolute_difference_in_changes_between_members_as_percent_of_their_mean_size": 0.0}}}, {"quantity": "the reaction energy, in eV", "methods_and_checks": [{"for": ["H"], "about": "Plane-wave PAW DFT on slabs in the DFT code, with no zero-point terms. A learned potential proposed the structures, r²SCAN+rVV10 converged them, and any other method is a single point on those. This sort of step missed our check against measurements. Against 6 measured barriers to the desorption of H₂ from Si, Ge and diamond, and of HCl and HBr from Ge, with zero-point terms added and the lowest of our mechanisms for each, r²SCAN+rVV10 was off by 0.33 eV on average (15% of their mean size), and too high in 4. On the same structures the error was 0.34 eV (15%) in HSE06-D3(BJ), 0.43 eV (19%) in rev-vdW-DF2, 0.49 eV (21%) in RPBE. Of 8 differences over 0.3 eV between those cases, r²SCAN+rVV10 had the right sign in 8, and was off by 0.63 eV (39%) on average. Most of the references rest on desorption peaks with an assumed prefactor, and are uncertain by about 15%. The largest misses, on diamond, are each for one mechanism. RPBE has no dispersion term, so can put a state that dispersion binds, as it does a large adsorbed molecule, far too high. The methods' agreement is therefore also counted without it. A value “on a cluster” is a hybrid's on the slab, corrected to the named method on a cluster that is cut from it, and so isn't independent of that hybrid's."}, {"for": ["none"], "about": "Plane-wave PAW DFT on slabs in the DFT code, with no zero-point terms. A learned potential proposed the structures, r²SCAN+rVV10 converged them, and any other method is a single point on those. This sort of step missed our check against measurements. Against 6 measured barriers to the desorption of H₂ from Si, Ge and diamond, and of HCl and HBr from Ge, with zero-point terms added and the lowest of our mechanisms for each, r²SCAN+rVV10 was off by 0.33 eV on average (15% of their mean size), and too high in 4. On the same structures the error was 0.34 eV (15%) in HSE06-D3(BJ), 0.43 eV (19%) in rev-vdW-DF2, 0.49 eV (21%) in RPBE. Of 8 differences over 0.3 eV between those cases, r²SCAN+rVV10 had the right sign in 8, and was off by 0.63 eV (39%) on average. Most of the references rest on desorption peaks with an assumed prefactor, and are uncertain by about 15%. The largest misses, on diamond, are each for one mechanism. RPBE has no dispersion term, so can put a state that dispersion binds, as it does a large adsorbed molecule, far too high. The methods' agreement is therefore also counted without it."}], "members": [{"member": "H", "r²SCAN+rVV10": 2.22, "CCSD(T) on a cluster": 2.19, "HSE06-D3(BJ)": 2.2, "rev-vdW-DF2": 1.96, "RPBE": 1.84, "ωB97M-V on a cluster": 2.3}, {"member": "none", "r²SCAN+rVV10": 2.07, "HSE06-D3(BJ)": 2.02, "rev-vdW-DF2": 1.79, "RPBE": 1.65}], "agreement": {"margin": 0.03, "all methods but CCSD(T) on a cluster and RPBE and ωB97M-V on a cluster": {"on_each_member's_sign": {"agree": 2, "disagree": 0}, "on_each_pair's_order": {"agree": 1, "disagree": 0}}, "all methods": {"on_each_member's_sign": {"agree": 2, "disagree": 0}, "on_each_pair's_order": {"agree": 1, "disagree": 0}}, "HSE06-D3(BJ) against r²SCAN+rVV10": {"on_each_member's_sign": {"agree": 2, "disagree": 0}, "on_each_pair's_order": {"agree": 1, "disagree": 0}, "mean_difference": -0.035, "mean_absolute_difference_as_percent_of_the_mean_size": 1.6, "mean_absolute_difference_in_changes_between_members_as_percent_of_their_mean_size": 20.0}, "rev-vdW-DF2 against r²SCAN+rVV10": {"on_each_member's_sign": {"agree": 2, "disagree": 0}, "on_each_pair's_order": {"agree": 1, "disagree": 0}, "mean_difference": -0.27, "mean_absolute_difference_as_percent_of_the_mean_size": 12.6, "mean_absolute_difference_in_changes_between_members_as_percent_of_their_mean_size": 13.3}, "RPBE against r²SCAN+rVV10": {"on_each_member's_sign": {"agree": 2, "disagree": 0}, "on_each_pair's_order": {"agree": 1, "disagree": 0}, "mean_difference": -0.4, "mean_absolute_difference_as_percent_of_the_mean_size": 18.6, "mean_absolute_difference_in_changes_between_members_as_percent_of_their_mean_size": 26.7}}}]}